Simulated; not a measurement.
{"formula": "CsSr2NpO5", "space_group": "Immm", "property": "effective masses", "method": {"name": "r²SCAN without spin–orbit coupling or phonons, as the bare bands' conductivity masses, averaged over each edge's carriers at 300 K", "program": "The DFT code and BoltzTraP2 26.3.1"}, "notes": ["A carrier's mass is the harmonic mean over directions.", "The distance to the next band is the least at one k-point, among the states within 0.1 eV of the edge.", "The masses are averaged over magnetic domains.", "The moments are held in their order, which a real crystal may have lost at 300 K. Another order, even of nearly the same energy, can halve or double a heavy mass.", "Values are capped at 50 mₑ. A heavier mass is only rough, and the interpolation's noise can make it far too light.", "In reality an actinide's 5f bands are much changed by spin–orbit coupling and by correlation, which are left out, so the figures for any edge that is made of them are only a rough guide.", "The remaining notes are on the crystal's structure and ground state.", "A partly filled 5f shell has several states in r²SCAN, and a calculation can end in one that is up to 0.1 eV per atom above the lowest, with another gap and another ranking of the magnetic orders.", "The ground state's moments on neptunium are the spins alone, without the orbital moments that spin–orbit coupling brings. The real moments on neptunium, and their order, may be quite different, or they may vanish.", "r²SCAN puts the filled 5f levels of neptunium too high and the empty ones too low, so the real gap may be much wider than r²SCAN's, as it was by 1.5 to 2 eV in our tests of three dioxides.", "With spin–orbit coupling a gap in r²SCAN is usually too narrow, so it needn't be nearer the real one than the gap without.", "r²SCAN can choose the wrong magnetic order, or give one to a crystal that really has none."], "caution": "Some of these results are doubtful; see the notes after them.", "values": {"electron_mass_mₑ": 30, "electron_masses_by_direction_mₑ": {"along c": 17, "along b": 44, "along a": "over 50"}, "electron_density_of_states_mass_mₑ": 19, "effective_density_of_conduction_states_at_300_K_per_cm3": 2.1e+21, "distance_to_the_next_conduction_band_of_its_spin_eV": 0.0, "hole_mass_mₑ": "over 50", "hole_masses_by_direction_mₑ": {"along b": 30, "along a": "over 50", "along c": "over 50"}, "hole_density_of_states_mass_mₑ": 19, "effective_density_of_valence_states_at_300_K_per_cm3": 2.1e+21, "distance_to_the_next_valence_band_of_its_spin_eV": 0.47}, "structure": {"cell": {"a": 4.414, "b": 6.457, "c": 11.574}, "sites": [["Cs", "2a", 0, 0, 0], ["Sr", "4j", 0.5, 0, 0.2771], ["Np", "2c", 0.5, 0.5, 0], ["O", "2d", 0.5, 0, 0.5], ["O", "8l", 0, 0.2147, 0.3615]], "relaxed_in": "r²SCAN", "starting_structure": "a calculated one from the Alexandria database"}, "ground_state": {"method": "r²SCAN", "program": "dft", "energy_above_hull_meV_per_atom": 11, "magnetic_order": "antiferromagnetic"}, "notes_on_the_results": {"notes": ["Electrons: 17.4 mₑ along c, 44.0 along b and 52 along a, with a harmonic mean of 30.2. Their density-of-states mass, with all bands and valleys, is 19.3 mₑ. At the edge's own wavevector, the next band of its spin lies 0.05 eV higher. Among the states within 0.1 eV of the edge, that vertical distance falls to zero.", "Holes: 30.4 mₑ along b, 270 along a and 290 along c, with a harmonic mean of 75. Their density-of-states mass, with all bands and valleys, is 19.0 mₑ. At the edge's own wavevector, the next band of its spin lies 0.60 eV lower. Among the states within 0.1 eV of the edge, that vertical distance falls to about 0.47 eV.", "HSE06 puts a band edge in another valley, so the masses may differ from these.", "The gap of these bands, 1.24 eV, is well under HSE06's, 3.29, so their edges may be other states than the real ones, or have other shapes.", "The magnetic cell is twice as large as the crystal's primitive cell. That folds the bands, so the next band can be the same one, brought from another wavevector."], "on_the_method": {"known_error": "We have no test on magnets or on bands as narrow as its electrons' and holes', whose masses depend strongly on the functional, and whose real carriers often hop as small polarons."}}, "run_times": {"this_property": ["r²SCAN single point with band energies, 4 runs (18 atoms, 144 k-points, spin-polarised): from 47 s (bands at 41 k-points) to 2.3 min (bands at 320 k-points) on 16 vCPUs (Intel Xeon), summing to 5.9 min.", "BoltzTraP2, band interpolation and Boltzmann transport (18 atoms, 10 bands, 63 irreducible k-points): 4 s on 4 vCPUs (AMD EPYC).", "Together these used 95 vCPU-minutes."]}}